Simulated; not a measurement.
{"step": "CH3CH(CH)NC(CH3)NCH(CH3)CH3* → CH3CH(CH3)NC(CH3)N* + CH3CHCH*", "face": "CoAl(110)", "about": "Part of a network of reactions for the thermal atomic layer deposition of CoAl on itself. The slab was cut from the crystal at rev-vdW-DF2's lattice (a = 2.839 Å), and is 6.2 Å thick, with its lowest 50% of atoms held and Al and Co outermost. It's the face that NiAl and RhAl have lowest in rev-vdW-DF2, and its surface energy is 5% above that of CoAl's own lowest, (210), at the middle of the film's range of chemical potentials. In rev-vdW-DF2's tests of this slab with Cl, CO and an adatom, a finer k-mesh than the energies' moved an energy of adsorption by up to 0.02 eV (0.8%), a wider cell (where the site was the same) by 0.006 eV (0.3%), and more held layers by 0.04 eV (1.9%), where the percentages are of those energies' mean size. The clean slab has no moment in rev-vdW-DF2, but r²SCAN+rVV10 has a magnetic state that is 41 meV an atom lower, which isn't used.", "method": "Plane-wave PAW DFT in our DFT code. rev-vdW-DF2 made the structures and vibrations, from starts that learned potentials proposed, and r²SCAN+rVV10, optB88-vdW and RPBE are single points on those structures. optB88-vdW is close kin to rev-vdW-DF2, so their agreement shows little, and RPBE has no dispersion, so it binds large fragments too weakly. A star marks what is adsorbed. Each fragment is alone in its cell on a clean face, where a film that grows is crowded and rough. Energies are electronic, with no zero-point energy unless they say so. The slab is Al56Co56, with its lowest 56 atoms held, in a cell of 1.60 nm² by 25 Å, with a dipole correction. Its k-mesh is 2×2 shifted for structures and 2×2 shifted for energies, which are extrapolated from a Gaussian smearing of 0.2 eV. Each energy had a search for lower electronic states. rev-vdW-DF2's also tested for a magnet, and the other methods have spin only where it found one. Wavenumbers are with the slab held still, so by the reduced mass the stretch of a bond to one of its atoms is too low, by up to about half where that atom is much the lighter. Reactants and products are each at their lowest found, and apart, from runs that aren't among those timed here. Atoms count as bonded within 1.22 times the sum of their covalent radii plus 0.1 Å, and hollows of different stacking aren't told apart.", "search": "The learned potential PET-MAD began 18 scans and 40 guesses with the bonds half made, and refined the lowest, which it also tried at 24 other places. Another learned potential climbed from 32 copies of the lowest tops. DFT tried 4 of the lowest paths, and a lower one may exist. Moves between sites and conformers are taken to be faster than the step. One calculator jumped between all these structures, which is the likely cause of any warning on its trajectory's energy.", "known_errors": ["Against 15 barriers of small molecules on Ru, Rh, Ir and NiAl, derived from measurements (three are those of functionals that match molecular beams, one of them RPBE), the mean absolute error was 0.41 eV (46% of the mean size) in rev-vdW-DF2, 0.50 (55%) in r²SCAN+rVV10, 0.35 (39%) in optB88-vdW and 0.16 (18%) in RPBE. On average rev-vdW-DF2 put the 7 from the gas 0.56 eV (77%) too low, the 5 splittings on the surface 0.29 eV (31%) too low and the 3 recombinations 0.28 eV (22%) too high. In rev-vdW-DF2, 29 differences between them of over 0.2 eV (0.87 on average) were 58% off, and 86% had the right sign. So rev-vdW-DF2 missed our pass mark (0.2 eV and 25%, with differences under 50% off and 85% right in sign). RPBE met it. Trends between faces are barely tested. No measured case had a halogen, a precursor or a large ligand, or was on Mo or a silicide.", "A random 162 steps were searched again on PET-MAD alone, about three times as hard and from another seed. In rev-vdW-DF2 its top was over 0.1 eV lower (about 14% of a typical barrier) in 24, and that much higher in 11. Only 10 of the lower ones were converged saddles that lead to the products, and those were at most 0.5 eV lower.", "As a test of the program alone, VASP made r²SCAN+rVV10 single points on the same structures for 1099 steps of smaller fragments without spin. Its barriers differed from our DFT code's by a mean 0.004 eV (0.6% of their mean size), and by at most 0.03."], "outcome": "The top is a saddle that was converged on DFT's forces, with a negative curvature along its mode. DFT relaxations from its two sides gave the structures before and after it. Those could stop at 0.05 eV/Å, so either may be a shelf and no true minimum.", "top_above_the_reactants_eV": {"rev-vdW-DF2": 0.83, "r²SCAN+rVV10": 0.9, "optB88-vdW": 0.83, "RPBE": 0.8, "range": "0.10 eV, 12% of their mean size (0.07 eV without RPBE)"}, "reaction_energy_eV": {"rev-vdW-DF2": -0.6, "r²SCAN+rVV10": -0.53, "optB88-vdW": -0.66, "RPBE": -1.08, "range": "0.55 eV, 77% of their mean size (0.13 eV without RPBE)", "signs": "agree"}, "rates": {"about": "By transition-state theory, at kT/h over the highest in free energy of the top and the two sides, with no tunnelling, diffusion or count of equivalent paths. Where two fragments meet, a constant is per site, and is to be multiplied by both coverages. The adsorbate's atoms vibrate harmonically on a rigid slab, with imaginary modes and those under 50 cm⁻¹ raised to that, which understates the entropy of what is loosely bound.", "°C": [200, 300, 400], "forward": {"rev-vdW-DF2_zero_point_change_to_the_top_eV": -0.13, "rev-vdW-DF2_prefactor_over_the_top_at_300_°C_per_s": "1.6e+13", "log10_rate_constant_per_s": {"rev-vdW-DF2": [5.7, 7.0, 8.0], "r²SCAN+rVV10": [4.9, 6.4, 7.5], "optB88-vdW": [5.6, 7.0, 8.0], "RPBE": [5.9, 7.3, 8.2], "range": [1.0, 0.9, 0.7], "range_without_RPBE": [0.8, 0.6, 0.5]}}, "backward": {"rev-vdW-DF2_zero_point_change_to_the_top_eV": -0.07, "rev-vdW-DF2_prefactor_over_the_top_at_300_°C_per_s": "3.7e+11", "log10_rate_constant_per_s": {"rev-vdW-DF2": [-2.8, -0.3, 1.4], "r²SCAN+rVV10": [-2.9, -0.3, 1.4], "optB88-vdW": [-3.6, -0.9, 0.9], "RPBE": [-7.7, -4.3, -1.9], "range": [4.9, 4.0, 3.3], "range_without_RPBE": [0.8, 0.6, 0.5]}}}, "in_rev-vdW-DF2": {"apart": {"CH3CH(CH)NC(CH3)NCH(CH3)CH3*": "C to 1 Al and 1 Co; N to 1 Al and 1 Co (×2); C to 1 Co", "CH3CH(CH3)NC(CH3)N*": "N to 1 Al and 2 Co; N to 1 Al", "CH3CHCH*": "C to 1 Al and 2 Co; C to 1 Co"}, "along_the_path": {"before": {"eV_against_the_top_on_the_structures_mesh": -0.82, "parting_C3–N9_Å": 1.5, "bonded": "C to 1 Al and 2 Co; N to 1 Al and 1 Co (×2); C to 1 Co"}, "top": {"eV_against_the_top_on_the_structures_mesh": 0.0, "parting_C3–N9_Å": 2.12, "bonded": "C to 1 Al and 2 Co; H to 1 Co; N to 2 Al and 1 Co; C to 1 Co; N to 1 Al and 1 Co"}, "after": {"eV_against_the_top_on_the_structures_mesh": -0.79, "parting_C3–N9_Å": 3.2, "bonded": "C to 1 Al and 2 Co; H to 1 Co; N to 2 Al and 1 Co; C to 1 Co; N to 1 Al and 1 Co"}}, "at_the_top": {"bonds_to_the_slab_Å": {"C1–Co(s)": [1.89, 2.08], "C1–Al(s)": [2.12], "H2–Co(s)": [1.73], "N9–Al(s)": [1.93, 2.43], "N9–Co(s)": [1.95], "C10–Co(s)": [2.02], "N15–Al(s)": [1.99], "N15–Co(s)": [2.05]}, "own_bonds_Å": {"C1–H2": 1.19, "C1–C3": 1.44, "C3–C5": 1.5, "N9–C10": 1.38, "C10–C11": 1.51, "C10–N15": 1.46, "N15–C16": 1.5, "C16–C18": 1.52, "C16–C22": 1.53}, "bader_charge_e": -2.2, "bader_charges_e": {"C1": -0.75, "C3": 0.04, "C5": 0.04, "N9": -1.33, "C10": 0.59, "C11": 0.02, "N15": -1.23, "C16": 0.31, "C18": 0.02, "C22": 0.01}, "work_function_eV": {"clean": 5.01, "with_it": 4.2}, "d_band_centre_of_the_bonded_atoms_when_clean_eV": -0.72, "largest_move_of_a_slab_atom_Å": 0.17, "wavenumbers_cm-1": "328i 69 81 93 105 164 181 190 206 218 231 236 247 265 292 328 354 387 397 416 460 496 510 550 581 609 656 749 828 838 890 911 920 922 945 993 1006 1049 1091 1107 1119 1145 1150 1206 1254 1281 1309 1325 1340 1342 1348 1363 1408 1420 1422 1424 1427 1439 1445 1454 2103 2861 2913 2917 2935 2938 2954 2978 2987 2996 3004 3009 3018 3029 3034", "structure_Å": "C1 0.00 0.00 1.25; H2 -0.57 -0.99 1.59; C3 -0.17 0.95 2.33; H4 -1.16 0.98 2.81; C5 0.97 1.28 3.24; H6 1.90 1.45 2.67; H7 0.76 2.14 3.88; H8 1.15 0.40 3.90; N9 -0.07 2.81 1.32; C10 -0.65 4.00 1.75; C11 -1.69 3.92 2.84; H12 -2.33 3.03 2.68; H13 -2.34 4.81 2.84; H14 -1.22 3.84 3.83; N15 0.08 5.25 1.55; C16 0.65 5.97 2.73; H17 1.30 6.74 2.27; C18 1.56 5.07 3.57; H19 0.98 4.33 4.14; H20 2.12 5.68 4.29; H21 2.28 4.54 2.93; C22 -0.37 6.73 3.59; H23 -1.05 7.32 2.95; H24 0.17 7.43 4.25; H25 -0.97 6.07 4.22; Al(s) -1.12 1.16 -0.12; Co(s) 1.25 0.14 -0.16; Co(s) -0.94 -1.29 -0.07; Al(s) 1.35 2.65 0.03; Co(s) -1.09 3.53 -0.17; Al(s) -1.06 6.07 0.13; Co(s) 1.25 5.14 -0.13"}}, "notes": ["Whatever has over nine atoms other than H is in a wider cell than the rest. Each energy is taken against its own cell's clean slab."], "doubts": ["Some of these results are doubtful; see the notes after them."], "notes_on_the_results": {"doubts": ["CH3CH(CH)NC(CH3)NCH(CH3)CH3* had the program's warning on its electronic state: unconfirmed nonmagnetic state.", "The top had the program's warning on its electronic state: unconfirmed nonmagnetic state."]}, "run_times": ["a search for a fragment's poses with the learned potential PET-MAD (137 atoms): 906 s on 16 vCPUs (AMD EPYC).", "a search for a step's saddles with the learned potential PET-MAD (137 atoms): 2,049 s on 16 vCPUs (Intel Xeon).", "rev-vdW-DF2 search for a saddle and its ends in our DFT code, with the learned potential PET-MAD choosing the steps, 2 runs (137 atoms): 502 to 1,317 s each on 16 vCPUs (AMD EPYC, Intel Xeon).", "rev-vdW-DF2 relaxation of a slab in our DFT code (112 atoms): 90 s on 16 vCPUs (AMD EPYC).", "rev-vdW-DF2 single point on a slab in our DFT code, with a search for lower electronic states, 3 runs (112 to 137 atoms): 39 to 3,052 s each on 16 vCPUs (AMD EPYC).", "r²SCAN+rVV10 single point on a slab in our DFT code, with a search for lower electronic states, 2 runs (112 to 137 atoms): 160 to 229 s each on 16 vCPUs (AMD EPYC).", "optB88-vdW single point on a slab in our DFT code, with a search for lower electronic states, 2 runs (112 to 137 atoms): 59 to 200 s each on 16 vCPUs (AMD EPYC, Intel Xeon).", "RPBE single point on a slab in our DFT code, with a search for lower electronic states, 2 runs (112 to 137 atoms): 37 to 160 s each on 16 vCPUs (AMD EPYC, Intel Xeon).", "searches for saddles and their ends with a learned potential, and not DFT (137 atoms): 25 s on one shared H100.", "rev-vdW-DF2 force constants of an adsorbate by finite differences in our DFT code, 5 runs (137 atoms): 704 to 4,249 s each on 16 vCPUs (AMD EPYC, Intel Xeon)."]}